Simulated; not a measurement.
{"formula": "EuAl3(BO3)4", "space_group": "C2", "property": "lattice thermal conductivity", "of": {"temperature_K": 300}, "method": {"name": "the phonons' Boltzmann equation with three-phonon, four-phonon and isotope scattering but none by spins, and wave-like tunnelling between branches, on forces from r²SCAN", "program": "The DFT code, phono3py 4.13 and FourPhonon 1.3, with our own scripts for the force constants", "known_error": "In our test of r²SCAN near 300 K on 44 crystals that are bonded in three dimensions, it lay typically 13% above single crystals' measured values and 50% above polycrystals', and one in ten was off by a factor of 2. None of those was a metal or a magnet, or held hydrogen."}, "notes": ["The crystal is taken as perfectly ordered, and any mixing of its elements on one kind of site, as in a solid solution, would usually lower the conductivity, and greatly if their masses differ widely.", "The conductivity is a mean over directions, for the perfect lattice as it is at 0 K, whether or not that survives to this temperature.", "The force constants were fitted to the forces in 142 randomly displaced supercells, with Born charges found by perturbation theory with PBEsol+U, on the crystal as relaxed in that, with a U of 8.8 eV on Eu.", "The forces are those of the ferromagnetic state that was calculated, at 0 K. Heat that the spins carry is left out, and so is their scattering of phonons. That scattering would lower the lattice's part, above all where the spins are disordered. In our test at 300 K, MnF₂, MnO and MnTe, and NiO and Fe₂O₃ with a U, came out at 0.7 to 1.4 times their measured conductivities, but Cr₂O₃ at 3.4 times.", "The strongest bonds set the cubic forces' share, which says little of a loosely held atom.", "The carriers' medians are weighted by the heat that each mode carries, and that of the free path needn't be the product of the other two. These medians follow whichever modes still carry the heat, so more scattering can raise them.", "Branches are counted from the lowest at each wavevector.", "The phonons' mesh has 350 wavevectors, and a listed mode's share of the heat is that of all its equivalent wavevectors together. The modes nearest Γ also stand for the longer waves that the mesh misses, so their shares, and those of the lowest frequencies, depend on the mesh.", "Tunnelling between branches is in the conductivity, and is left out of the shares of the heat and of the medians.", "An element's sites are numbered in the order in which the structure lists them.", "The heat capacity and the diffusivity too are the vibrations' alone.", "Wavevectors q are in the reciprocal axes of the conventional cell.", "The remaining notes are on the crystal's structure and ground state.", "r²SCAN puts Eu's filled 4f levels too high, which narrows the gap of a compound of divalent Eu or closes it, and its volume can be 5% too small. It also binds trivalent Eu too weakly, by about 0.6 eV for each Eu atom beyond its usual error, in our test against measurement.", "Beside the open 4f shell of trivalent Ce, Eu or Yb, the gap in r²SCAN usually opens at the 4f levels, and was 4 to 8 times too narrow in our tests on five oxides.", "r²SCAN can choose the wrong magnetic order, or give one to a crystal that really has none."], "caution": "The crystal's structure or ground state is in some doubt; see the notes after the results.", "structure": {"cell": {"a": 7.308, "b": 9.226, "c": 5.925, "beta": 114.28}, "sites": [["Eu", "2a", 0, 0, 0], ["Al", "2a", 0, 0.5759, 0], ["Al", "4c", 0.2191, 0.2378, 0.5493], ["B", "2b", 0, 0.519, 0.5], ["B", "2b", 0, 0.9587, 0.5], ["B", "4c", 0.2175, 0.2945, 0.0569], ["O", "2b", 0, 0.1084, 0.5], ["O", "2b", 0, 0.3689, 0.5], ["O", "4c", 0.074, 0.5931, 0.3518], ["O", "4c", 0.1031, 0.8898, 0.3863], ["O", "4c", 0.1703, 0.2135, 0.2174], ["O", "4c", 0.1985, 0.442, 0.0362], ["O", "4c", 0.2, 0.728, 0.0897]], "relaxed_in": "r²SCAN", "starting_structure": "a calculated one from the Materials Project"}, "values": {"conductivity_W_per_m_K": 5.1, "conductivity_by_axis_W_per_m_K": {"a": 5.6, "b": 5.1, "c": 5.0}, "principal_conductivities_W_per_m_K": [4.3, 5.1, 5.8], "isotopically_pure_conductivity_W_per_m_K": 5.1, "conductivity_in_100_nm_grains_W_per_m_K": 4.5, "conductivity_by_axis_within_one_100_nm_grain_W_per_m_K": {"a": 4.8, "b": 4.5, "c": 4.5}, "frequency_below_which_heat_is_carried_in_100_nm_grains_cm-1": {"50%": 158, "90%": 364}, "percent_of_heat_by_the_lowest_three_branches_in_100_nm_grains": 35, "lattice_thermal_diffusivity_mm2_per_s": 1.9, "isochoric_heat_capacity_MJ_per_m3_K": 2.69, "heat_carriers": {"median_free_path_nm": 7.4, "median_speed_km_per_s": 3.1, "median_lifetime_ps": 2.3, "percent_of_heat_capacity_that_carries_half_the_heat": 4.2}, "frequency_below_which_heat_is_carried_cm-1": {"50%": 145, "90%": 342}, "percent_of_heat_by_frequency_cm-1": {"0 to 50": 10, "50 to 100": 27, "100 to 150": 14, "150 to 200": 16, "200 to 250": 11, "250 to 300": 7, "300 to 350": 5, "350 to 400": 2, "400 to 450": 2, "450 to 500": 2, "over 500": 3}, "percent_of_heat_by_branch": {"1": 10, "2": 18, "3": 12, "4": 11, "5": 9, "6": 8, "7 to 60": 32}, "modes_that_carry_the_most_heat": [{"branch": 2, "at": "q = (1/5, 0, 0)", "equivalent_wavevectors": 2, "frequency_cm-1": 48, "speed_km_per_s": 4.5, "lifetime_ps": 23, "percent_of_heat": 2.8}, {"branch": 3, "at": "q = (1/5, 0, 0)", "equivalent_wavevectors": 2, "frequency_cm-1": 72, "speed_km_per_s": 5.6, "lifetime_ps": 11, "percent_of_heat": 2.1}, {"branch": 3, "at": "q = (0, 1/5, 0)", "equivalent_wavevectors": 2, "frequency_cm-1": 63, "speed_km_per_s": 6.6, "lifetime_ps": 11, "percent_of_heat": 2.0}, {"branch": 2, "at": "q = (0, 1/5, 0)", "equivalent_wavevectors": 2, "frequency_cm-1": 37, "speed_km_per_s": 4.8, "lifetime_ps": 17, "percent_of_heat": 1.7}, {"branch": 1, "at": "q = (1/5, 0, 0)", "equivalent_wavevectors": 2, "frequency_cm-1": 44, "speed_km_per_s": 4.0, "lifetime_ps": 15, "percent_of_heat": 1.4}, {"branch": 2, "at": "q = (1/5, 1/5, −1/7)", "equivalent_wavevectors": 4, "frequency_cm-1": 56, "speed_km_per_s": 3.8, "lifetime_ps": 8.3, "percent_of_heat": 1.2}, {"branch": 3, "at": "q = (0, 0, 1/7)", "equivalent_wavevectors": 2, "frequency_cm-1": 67, "speed_km_per_s": 5.8, "lifetime_ps": 5.8, "percent_of_heat": 1.1}, {"branch": 2, "at": "q = (1/5, 1/5, 0)", "equivalent_wavevectors": 4, "frequency_cm-1": 53, "speed_km_per_s": 3.5, "lifetime_ps": 7.8, "percent_of_heat": 1.0}], "heat_capacity_weighted_anharmonic_linewidth_percent_of_frequency": 1.4, "cubic_forces_at_classical_thermal_displacements_percent_of_harmonic": 12, "four_phonon_percent_of_heat_carrying_phonons_scattering": 5, "tunnelling_percent_of_conductivity": 12}, "ground_state": {"method": "r²SCAN", "program": "dft", "energy_above_hull_meV_per_atom": 0, "magnetic_order": "ferromagnetic", "kind_of_order_is_decided_in_this_method": false}, "notes_on_the_results": {"notes": ["The direction of the lowest principal value lies 17° from the normal to a and b.", "The conductivity would be 5% higher without four-phonon scattering, and 3% lower in the relaxation-time approximation.", "Our own correction for the longest sound waves, which phono3py's mesh samples poorly, gives 8% of the conductivity.", "The grains' walls are taken to scatter every phonon. The conductivity in grains includes 0.61 W/(m K) of tunnelling, which was calculated again with the walls' scattering added to the modes' widths. The values by axis within one grain include tunnelling.", "Tunnelling isn't calculated again for the mean values without four-phonon scattering and with one isotope of each element, but is held at 0.60 W/(m K).", "By the fitted force constants, the lowest optical mode at Γ is 76 cm⁻¹, with 48% of its kinetic energy on Eu and 40% on O (11% on O7); and the lowest mode of the waves that double the cell, at q = (1/2, 1/2, 0), is 60 cm⁻¹, with 78% of its kinetic energy on Eu and 16% on O. A mode can be low because its atoms are heavy, so these shares needn't show which atom is held most loosely.", "A separate calculation of its harmonic spectrum, by frozen waves, found no imaginary mode at its own wavevectors.", "The remaining notes are on the crystal's structure and ground state.", "The crystal's relaxation began in space group R32 with 20 atoms in the primitive cell, and didn't keep that symmetry.", "Its Eu has a moment of about 6 μB, which marks it as trivalent, or nearly so. The real trivalent ion has no moment in its ground state, since its orbital moment, which is left out here, cancels its spin. r²SCAN also puts its one empty majority-spin 4f level at or just above the Fermi level, which closes any real gap or makes it far too narrow.", "The magnetic order is undecided, since the lowest states are too close to rank with confidence."]}, "run_times": {"this_property": ["Drawing of randomly displaced supercells: 3 s on 4 vCPUs (AMD EPYC).", "r²SCAN single point, 146 runs (spin-polarised): from 38 s (60 atoms, 45 k-points) to 5.0 min (100 atoms, 72 k-points) on 16 vCPUs (AMD EPYC), summing to 3.7 h.", "PBEsol+U single point, 4 runs (20 atoms, spin-polarised): from 12 s (36 k-points, light settings) to 20 s (48 k-points) on 4 vCPUs (AMD EPYC), summing to 62 s.", "PBEsol+U search for the lowest filling of the orbitals, 2 runs (20 atoms, 18 k-points, spin-polarised, light settings): 45 to 57 s each on 4 vCPUs (AMD EPYC).", "PBEsol+U relaxation, 3 runs (20 atoms, spin-polarised): from 16 s (48 k-points, 6 steps) to 36 s (245 k-points, 2 steps) on 16 vCPUs (AMD EPYC), summing to 69 s.", "PBEsol+U single point with band energies, 2 runs (20 atoms, 245 k-points, spin-polarised): 15 s (bands at 33 k-points) and 25 s (bands at 92 k-points) on 16 vCPUs (AMD EPYC).", "PBEsol+U DFPT permittivity and Born charges with their ground state (20 atoms, 84 k-points, 128-point k-mesh for the field's response in a reduced basis, 320-point k-mesh for the sum of the electric susceptibility, spin-polarised): 4.3 min on 16 vCPUs (AMD EPYC).", "phono3py and FourPhonon, phonon Boltzmann transport with three-phonon scattering and randomly sampled four-phonon processes, after a fit of force constants to given forces (20 atoms, 350 three-phonon q-points): 17 min on 16 vCPUs (AMD EPYC).", "Together these used 66 vCPU-hours."]}}